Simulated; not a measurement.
{"material": "amorphous SiO₂/largely crystalline HfO₂ with an oxide layer of 50% Gd and 50% Sm, at 3.6×10¹⁴ cations/cm²", "family": "thinner and thicker dipole layers between amorphous silica and largely crystalline hafnia", "design": {"dopant": "Sm", "codopant": "Gd", "share": 50, "cations": 4}, "added_cations_1e14_per_cm2": {"Gd": 1.81, "Sm": 1.81}, "method": "Learned potentials made this structure. NEP89 quenched the two films, and PET-MAD relaxed them, and then, with every mass set to 25 u, melted the middle of the stack at 5000 K, held it at 3200 K for 4.5 ps, cooled it to 1400 K in 9 ps and then to 100 K, and relaxed it. r²SCAN in VASP at 420 eV (PAW, Γ point, dipole correction) then relaxed it for up to 12 steps, towards 0.12 eV/Å. Atoms tagged 0 stayed where the potentials put them, and those tagged 2 moved as one body. A threshold shift is the vacuum step of a blank, which is the same stack with a layer of HfO₂, less this stack's. The learned potential is poor for open 4f shells, so it melted Y in place of Gd, and only the DFT relaxation tells the two apart. There Gd is trivalent, with its 4f electrons held in the core, so their levels are left out of the gap. The learned potential is poor for open 4f shells, so it melted Y in place of Sm, and only the DFT relaxation tells the two apart. There Sm is trivalent, with its 4f electrons held in the core, so their levels are left out of the gap. Our DFT code has no PAW file of Eu, Gd or Yb with 4f in the core, so VASP calculated these cells. The undoped ones are our DFT code's. The blank's layer has as many cations as this one. What HSE06 adds to the blank is taken from a blank with eight. No cell was tested for whether bonds still join the silica to the hafnia.", "check_against_measurements": "At this dose the method failed its check. With La, Al and Y, mean shifts from the blank were 0.165 V off, where predicting no shift gives 0.166, though the three came out in the measured order. From the stack with no layer, which wasn't the check's zero, they were 0.05 V off. The measured values were interpolated or scaled from other doses, and the other elements and quantities are unchecked at this one. Measured with Gd alone, in other stacks: about −0.35 V from a cap of unknown dose, though +0.11 V without the gate's silicon overlayer (Caraveo-Frescas et al., Applied Physics Letters, 2012). No measured shift was compared for Sm.", "limits": "There is no silicon channel, gate metal or fixed charge, and the layer was put at the interface by hand. The potentials have no explicit long-range electrostatics. PET-MAD's energies favour large dipoles more than r²SCAN's do, so it probably exaggerates differences between layers. The slab's free faces can set its gap. The melt's height is fixed by an assumed volume for each oxide, which the added thickness mostly repeats.", "note": "This is one small glass. Its step scatters from glass to glass by 0.6 to 1.2 V, depending on the layer, so only the mean of many is a prediction. A state's shares are of its weight inside VASP's PAW spheres, and another division would give other shares.", "caution": "Some of these results are doubtful; see the notes after them.", "zero_of_the_shifts": "The blank only adds HfO₂ to HfO₂, which should shift nothing, yet its vacuum step lies 0.21 ± 0.05 V from that of the stack with no layer, for an unknown cause. So the zero of these shifts is unsure by about that much, and those from the blank were mostly more negative than the measured ones.", "threshold_shift_of_all_cells_V": {"mean": -0.301, "standard_error": 0.076, "cells": 128, "mean_from_the_stack_with_no_layer": -0.088}, "r2SCAN": {"vacuum_step_hafnia_less_silica_eV": -1.332, "slab_gap_eV": 4.512, "highest_filled_state_shares": {"O": 0.94, "Si": 0.0, "Hf": 0.06, "Gd": 0.0, "Sm": 0.0}, "lowest_empty_state_shares": {"O": 0.14, "Si": 0.0, "Hf": 0.86, "Gd": 0.0, "Sm": 0.0}, "threshold_shift_V": 0.082, "largest_force_left_eV_per_angstrom": 0.147, "dopants": {"Gd": {"effective_coordination_number": 5.48, "oxygen_bond_angstrom": 2.287, "share_of_its_oxygens_on_Si": 0.5, "share_of_its_oxygens_on_Hf": 0.67}, "Sm": {"effective_coordination_number": 5.48, "oxygen_bond_angstrom": 2.309, "share_of_its_oxygens_on_Si": 0.62, "share_of_its_oxygens_on_Hf": 0.62}}, "Si_O_Si_bridges": 40, "oxygens_on_one_Si": 16, "O_O_bonds": 0}, "structure_from_the_learned_potentials": {"cell_angstrom": [10.5, 10.5, 28.0], "elements": "O O Si O O O O O O Si Si Si Si O O Si O Si O O O Si Si O O Si O O Si O O O O Si O Si Si O O Si O O O O O O O O Si O O O Si O O O O Si Si Si Si O Si Si O O O O O Si O O Hf O O Hf O Hf Hf O O O Hf Hf O O Hf O Hf O Hf O O O Hf O Hf O O O O O Hf O O O O O O O O O O O O O O O O Hf O O Hf Hf O O O Hf O O Hf Hf O O O Hf O O Hf Hf O Hf Hf Hf Gd O Gd Sm O Sm O O O O", "tags": "1100100101001000111011101110101010011110011010010110010101100001001110102121212121212111222222121111122122221112111121111112112222112222122121221111111111", "positions_angstrom": [[5.575, 3.251, 16.774], [4.563, 8.492, 9.987], [0.344, 5.976, 6.241], [9.718, 9.804, 5.43], [3.648, 4.14, 10.398], [4.152, 6.838, 7.928], [7.251, 0.693, 5.314], [8.626, 4.136, 11.244], [0.529, 8.757, 7.548], [10.477, 7.57, 11.067], [0.458, 9.596, 8.92], [3.5, 6.407, 6.501], [6.221, 6.474, 12.895], [6.832, 5.11, 6.791], [0.654, 3.058, 7.973], [5.507, 4.121, 6.659], [6.965, 10.477, 9.748], [1.788, 9.668, 11.684], [7.931, 5.652, 9.161], [6.113, 8.684, 7.934], [1.182, 2.653, 10.504], [4.913, 3.412, 9.76], [7.452, 5.033, 10.566], [4.323, 5.068, 6.044], [1.43, 0.497, 12.563], [5.463, 0.399, 15.394], [9.95, 6.929, 14.725], [5.189, 3.599, 8.167], [0.338, 2.095, 9.278], [5.562, 2.706, 5.787], [6.923, 6.225, 11.477], [8.28, 10.356, 7.517], [6.21, 9.492, 15.089], [6.818, 10.139, 8.2], [4.544, 0.043, 5.398], [1.712, 3.98, 15.259], [8.958, 7.504, 13.574], [5.559, 10.242, 11.824], [1.722, 9.682, 10.054], [5.759, 1.071, 5.951], [3.595, 9.379, 7.548], [9.286, 7.033, 12.064], [5.002, 1.812, 10.188], [9.48, 6.137, 7.171], [1.214, 5.037, 16.448], [8.721, 3.647, 7.521], [3.735, 7.748, 5.539], [0.824, 6.286, 10.611], [0.486, 8.895, 5.914], [9.297, 1.985, 9.88], [9.972, 8.614, 9.857], [1.92, 6.02, 6.719], [4.563, 8.34, 8.352], [7.249, 1.772, 11.611], [1.916, 9.595, 5.469], [6.258, 4.003, 10.416], [0.292, 7.362, 5.345], [4.689, 8.88, 11.571], [6.155, 0.866, 10.824], [8.717, 0.44, 6.046], [3.476, 9.358, 5.92], [0.119, 4.393, 5.762], [10.071, 3.192, 6.756], [8.669, 2.505, 11.285], [9.642, 1.796, 6.044], [0.574, 0.648, 8.544], [3.254, 9.24, 12.157], [1.168, 2.458, 15.688], [6.795, 1.404, 15.227], [8.234, 5.179, 7.658], [9.533, 2.197, 12.6], [5.866, 0.78, 7.547], [6.667, 5.918, 21.159], [9.815, 0.915, 15.072], [4.918, 7.031, 20.868], [8.218, 10.153, 15.122], [6.666, 4.545, 22.632], [5.031, 4.456, 18.445], [1.42, 3.254, 22.26], [6.66, 0.457, 19.068], [3.169, 4.545, 22.63], [4.875, 5.863, 16.945], [8.418, 8.504, 22.255], [0.528, 1.784, 13.689], [1.421, 9.76, 20.673], [4.541, 8.474, 16.834], [8.288, 4.623, 18.554], [10.21, 5.444, 18.884], [3.167, 5.918, 21.157], [3.168, 9.795, 22.631], [10.168, 0.671, 21.155], [10.168, 4.548, 22.632], [3.168, 2.104, 22.686], [6.668, 7.354, 22.684], [1.319, 9.378, 18.558], [1.42, 4.509, 20.676], [10.005, 6.998, 16.712], [8.32, 5.901, 16.974], [4.213, 1.203, 14.802], [7.405, 6.976, 13.971], [6.652, 8.475, 18.367], [8.416, 4.509, 20.677], [8.418, 3.254, 22.259], [10.138, 0.327, 18.981], [10.168, 2.106, 22.684], [3.167, 7.354, 22.682], [4.918, 1.783, 20.869], [10.168, 7.357, 22.683], [8.357, 0.397, 17.133], [1.257, 3.872, 13.656], [8.568, 8.531, 16.387], [8.416, 9.759, 20.671], [5.153, 0.541, 17.036], [1.442, 7.762, 17.008], [8.696, 2.942, 17.39], [10.02, 8.264, 18.516], [8.418, 7.034, 20.868], [3.151, 8.401, 18.923], [3.138, 5.746, 18.974], [6.89, 1.892, 17.565], [3.224, 0.428, 18.952], [6.649, 5.739, 19.052], [10.234, 1.457, 17.138], [6.668, 0.668, 21.159], [1.342, 0.132, 17.013], [3.315, 3.348, 18.343], [10.167, 9.797, 22.625], [1.419, 8.504, 22.256], [4.918, 9.756, 20.674], [1.42, 1.786, 20.869], [8.385, 9.455, 18.585], [1.513, 4.396, 18.567], [4.919, 4.507, 20.674], [6.669, 2.104, 22.685], [6.669, 9.795, 22.63], [4.919, 8.502, 22.258], [0.827, 2.645, 18.258], [8.418, 1.785, 20.868], [3.168, 0.668, 21.16], [3.274, 7.089, 17.414], [1.418, 7.034, 20.867], [4.873, 9.614, 18.569], [10.167, 5.92, 21.16], [4.919, 3.253, 22.257], [6.506, 7.355, 16.432], [0.794, 8.488, 12.147], [5.21, 3.366, 14.656], [3.038, 1.65, 17.053], [3.296, 3.87, 15.346], [1.776, 4.499, 11.284], [6.688, 3.249, 18.985], [5.567, 5.197, 13.601], [5.226, 7.709, 12.556], [8.863, 9.121, 13.621]]}, "structure_after_r2SCAN": {"cell_angstrom": [10.5, 10.5, 28.0], "elements": "O O Si O O O O O O Si Si Si Si O O Si O Si O O O Si Si O O Si O O Si O O O O Si O Si Si O O Si O O O O O O O O Si O O O Si O O O O Si Si Si Si O Si Si O O O O O Si O O Hf O O Hf O Hf Hf O O O Hf Hf O O Hf O Hf O Hf O O O Hf O Hf O O O O O Hf O O O O O O O O O O O O O O O O Hf O O Hf Hf O O O Hf O O Hf Hf O O O Hf O O Hf Hf O Hf Hf Hf Gd O Gd Sm O Sm O O O O", "tags": "1100100101001000111011101110101010011110011010010110010101100001001110102121212121212111222222121111122122221112111121111112112222112222122121221111111111", "positions_angstrom": [[5.68, 3.182, 16.329], [4.564, 8.501, 9.985], [0.344, 5.976, 6.241], [9.718, 9.804, 5.43], [3.569, 4.169, 10.236], [4.152, 6.838, 7.928], [7.251, 0.693, 5.314], [8.534, 4.188, 11.205], [0.529, 8.757, 7.548], [10.411, 7.527, 10.788], [0.458, 9.596, 8.92], [3.5, 6.407, 6.501], [6.286, 6.574, 12.769], [6.832, 5.11, 6.791], [0.654, 3.058, 7.973], [5.507, 4.121, 6.659], [6.948, 10.509, 9.742], [1.777, 9.504, 11.573], [7.897, 5.668, 9.128], [6.113, 8.684, 7.934], [1.082, 2.606, 10.566], [4.873, 3.427, 9.728], [7.374, 5.095, 10.52], [4.323, 5.068, 6.044], [1.287, 0.347, 12.324], [5.71, 0.34, 14.936], [10.14, 6.862, 14.411], [5.189, 3.599, 8.167], [0.293, 2.083, 9.271], [5.562, 2.706, 5.787], [6.85, 6.386, 11.286], [8.28, 10.356, 7.517], [6.497, 9.451, 14.687], [6.818, 10.139, 8.2], [4.544, 0.043, 5.398], [1.896, 4.02, 14.837], [9.116, 7.439, 13.309], [5.525, 10.287, 11.796], [1.771, 9.54, 9.941], [5.759, 1.071, 5.951], [3.595, 9.379, 7.548], [9.313, 6.87, 11.803], [4.939, 1.839, 10.179], [9.48, 6.137, 7.171], [1.54, 5.106, 16.037], [8.721, 3.647, 7.521], [3.735, 7.748, 5.539], [0.668, 6.352, 10.029], [0.486, 8.895, 5.914], [9.224, 2.026, 9.816], [9.861, 8.769, 9.833], [1.92, 6.02, 6.719], [4.563, 8.34, 8.352], [7.162, 1.851, 11.573], [1.916, 9.595, 5.469], [6.156, 4.071, 10.457], [0.292, 7.362, 5.345], [4.685, 8.912, 11.561], [6.108, 0.898, 10.788], [8.717, 0.44, 6.046], [3.476, 9.358, 5.92], [0.119, 4.393, 5.762], [10.071, 3.192, 6.756], [8.592, 2.56, 11.216], [9.642, 1.796, 6.044], [0.574, 0.648, 8.544], [3.237, 9.211, 12.143], [1.266, 2.529, 15.244], [7.023, 1.384, 14.786], [8.234, 5.179, 7.658], [9.435, 2.255, 12.533], [5.866, 0.78, 7.547], [6.888, 5.97, 20.667], [10.053, 0.881, 14.687], [5.139, 7.083, 20.376], [8.469, 10.142, 14.73], [6.886, 4.596, 22.139], [5.224, 4.467, 17.978], [1.64, 3.306, 21.767], [6.882, 0.515, 18.605], [3.39, 4.597, 22.138], [5.024, 5.841, 16.5], [8.639, 8.556, 21.763], [0.619, 1.862, 13.295], [1.641, 9.811, 20.18], [4.749, 8.468, 16.396], [8.502, 4.628, 18.082], [10.428, 5.518, 18.383], [3.388, 5.97, 20.665], [3.388, 9.846, 22.139], [10.389, 0.723, 20.663], [10.389, 4.599, 22.14], [3.389, 2.156, 22.194], [6.889, 7.406, 22.192], [1.553, 9.419, 18.096], [1.64, 4.56, 20.183], [10.233, 7.009, 16.4], [8.553, 5.893, 16.54], [4.445, 1.102, 14.326], [7.557, 6.986, 13.761], [6.874, 8.537, 17.95], [8.637, 4.561, 20.184], [8.639, 3.306, 21.767], [10.348, 0.379, 18.522], [10.389, 2.158, 22.191], [3.388, 7.405, 22.19], [5.139, 1.834, 20.377], [10.389, 7.409, 22.191], [8.566, 0.43, 16.692], [1.319, 4.001, 13.292], [8.848, 8.558, 16.03], [8.637, 9.81, 20.179], [5.418, 0.495, 16.574], [1.64, 7.828, 16.576], [8.884, 2.957, 16.926], [10.257, 8.311, 18.14], [8.638, 7.085, 20.376], [3.364, 8.424, 18.455], [3.342, 5.802, 18.521], [7.094, 1.902, 17.099], [3.458, 0.444, 18.488], [6.86, 5.774, 18.55], [10.435, 1.491, 16.708], [6.888, 0.72, 20.666], [1.537, 0.171, 16.571], [3.511, 3.396, 17.945], [10.388, 9.849, 22.133], [1.64, 8.556, 21.763], [5.138, 9.808, 20.182], [1.64, 1.837, 20.376], [8.616, 9.494, 18.127], [1.74, 4.435, 18.116], [5.14, 4.558, 20.181], [6.89, 2.156, 22.193], [6.889, 9.847, 22.138], [5.139, 8.554, 21.765], [1.001, 2.724, 17.79], [8.638, 1.837, 20.375], [3.388, 0.72, 20.667], [3.458, 7.108, 16.944], [1.638, 7.086, 20.374], [5.08, 9.617, 18.106], [10.388, 5.971, 20.667], [5.14, 3.305, 21.765], [6.725, 7.298, 16.074], [0.885, 8.206, 11.931], [5.452, 3.282, 14.162], [3.293, 1.698, 16.52], [3.462, 3.718, 14.833], [1.661, 4.679, 11.026], [6.89, 3.296, 18.483], [5.664, 5.287, 13.45], [5.251, 7.795, 12.577], [9.062, 9.055, 13.252]]}, "notes_on_the_results": {"known_limit": "Where our DFT code holds a lanthanide's 4f shell in the core, it uses pslibrary's PAW files with an added f projector. That projector was set by agreement with VASP, so a repeat in VASP isn't wholly independent. "}, "run_times": ["melt and quench of 2 cells with the learned potential PET-MAD, 64 runs (154 atoms): 2,703 to 4,880 s each on 4 vCPUs (AMD EPYC).", "r²SCAN relaxation in VASP, 128 runs (154 atoms): 825 to 3,685 s each on 16 vCPUs (AMD EPYC, Intel Xeon).", "HSE06 single point in VASP, 4 runs (154 atoms): 1,452 to 1,565 s each on 16 vCPUs (AMD EPYC)."]}